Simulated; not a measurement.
{"kind": "a ferroelectric domain wall's energy and its barrier to moving", "material": "ZnO", "phase": "wurtzite (P6₃mc), whose non-polar parent has flat hexagonal layers. That phase is assumed, and needn't be the stable one, nor switch in practice", "condition": "a bulk crystal strained across its polar axis, by +1% in both directions, with c relaxed, as in a film", "wall": "180° wall on (31-40), an IDB* with a kink every 3½ cells, whose step moves those kinks", "method": "Plane-wave PAW DFT at 0 K, with no applied field and no zero-point energy, in our DFT code, whose builds are named with the runs below. The main method is r²SCAN+rVV10, on whose forces the structures were relaxed. The periodic cell has 140 sites and two walls, and is 27 Å long. Its first two vectors are the single domain's, and its third was free, under that domain's own stress, so that the energies are enthalpies. The two domains were joined at a plane and relaxed, from 3 starts. The learned potential PET-MAD then relaxed 15 shaken or shifted copies of one wall, and DFT tried 1 of the other forms that it found. The step is a climbing elastic band of 7 images, on which one wall moves by 0.78 Å to its next like place, everywhere at once. PET-MAD relaxed 4 starting paths, and DFT 2 of them, with steps that the potential proposed. All that was done again in r²SCAN and PBEsol, each from its own relaxed crystal. The values in LDA and HSE06 are single points on the main method's structures, stretched to each one's own lattice, which tend to agree better than separate relaxations would. Our DFT code's energies are on a 4×2×1 k-mesh through Γ, where the relaxations had it shifted, at a cutoff of 540 eV (510 in HSE06). Its search for lower electronic states was on for each of those points, which were closed shells, without spin. A real wall moves far more easily, by small nuclei and with the help of heat.", "numerical_checks": "In a few early wurtzites and PbTiO₃, VASP's wall energies and barriers on the same structures lay within 3% of these. In 19 walls a search three times as wide changed no energy by over 0.1%, and lowered no barrier by over 3.4 mJ/m² (7%). In short cells of 17 wurtzites and PbTiO₃ the RPA's wall energies lay 3 to 14% over r²SCAN's, and its barriers within 9%. In AgI, CuI and CuBr its energies were 25 to 290% higher, and its barriers up to 41%. In nine fluorites its energies lay within 3%, but for the Pbca wall's, which were about 10 mJ/m² (35 to 71%) lower, and its barriers were up to 54% higher. In longer cells GaN's values moved by under 1%, and the energy and barrier of PbTiO₃'s 90° wall by 1.5 and 11%.", "series": ["The 180° wall on (31-40), an IDB* with a kink every 3½ cells, whose step moves those kinks, in bulk ZnO that is strained across its polar axis, changing the biaxial strain"], "lab_check": "No measured barrier or binding energy was found, nor any directly measured wall energy, so those are unchecked. The main method met five of six marks on walls' structure and gap, which were set beforehand. At GaN's (10-10) wall one domain's Ga layers lie 7.5 pm along c from the other's N layers, against a measured 8 ± 1 (7% less), and the wall expands by 4.7 pm, against 0 ± 4, which is the miss (1.7% of the planes' spacing; Labat et al., doi:10.1021/acsnano.5b03857). That plane is lower than (11-20), as is seen. The gap there is unchanged within 0.4%, where luminescence suggests a fall of 0.55% (arXiv:1607.04036). That met its mark only barely, so small changes of a gap shouldn't be trusted. In GaN with 31% Sc, the steps between facing columns are 2% larger for the metals, and 15% smaller for N, than those imaged in a film that its authors modelled at that share (arXiv:2312.08645).", "wall_energy_mJ_per_m2": {"r²SCAN+rVV10": 189.2, "r²SCAN": 172.3, "PBEsol": 166.5, "LDA": 193.1, "HSE06": 151.0}, "barrier_to_one_step_mJ_per_m2": {"r²SCAN+rVV10": 55.7, "r²SCAN": 55.3, "PBEsol": 55.1, "LDA": 61.0, "HSE06": 56.1}, "agreement": "The methods agree on the sign of the wall's energy, and span 22% of the largest value. The methods agree on the sign of the barrier, and span 10% of the largest value.", "frame": "The wall lies in the xy plane, with the domain A above it and B below, and a step moves it upwards, so that B grows. From the non-polar parent, A's cations are shifted against its anions towards +x, and B's towards −x, and at a 90° wall both towards +z as well. A row is a line of atoms along x.", "in_r²SCAN+rVV10": {"single_domain": {"lattice_Å": {"a": 3.258, "c": 5.139}, "tensile_stress_GPa": {"a": 2.2, "c": 0.0}, "change_of_polarisation_as_the_wall_passes_by_Berry_phases_µC_per_cm2": 161.4}, "expansion_across_the_wall_pm": 7, "offset_of_A's_cation_lattice_from_B's_along_x_and_y_pm": [66, 0], "rows_across_the_wall": {"columns": "element, height above the wall (Å), shift along x (Å) from the middle of its three anions in the basal plane and the two along c", "rows": ["Zn -6.4 -0.590", "Zn -6.1 -0.590", "Zn -5.6 -0.590", "Zn -5.3 -0.589", "Zn -4.8 -0.592", "Zn -4.6 -0.589", "Zn -4.0 -0.594", "Zn -3.8 -0.591", "Zn -3.3 -0.593", "Zn -3.0 -0.584", "Zn -2.5 -0.585", "Zn -2.2 -0.576", "Zn -1.7 -0.446", "Zn -1.4 -0.577", "Zn -0.9 -0.446", "Zn -0.7 -0.438", "Zn -0.1 -0.439", "Zn 0.1 0.439", "Zn 0.7 0.438", "Zn 0.9 0.446", "Zn 1.4 0.577", "Zn 1.7 0.446", "Zn 2.2 0.576", "Zn 2.5 0.585", "Zn 3.0 0.584", "Zn 3.3 0.593", "Zn 3.8 0.591", "Zn 4.0 0.594", "Zn 4.6 0.589", "Zn 4.8 0.592", "Zn 5.3 0.589", "Zn 5.6 0.590", "Zn 6.1 0.590", "Zn 6.4 0.590", "Zn 6.9 0.590"]}, "bonds_and_charges": {"about": "An ion's neighbours are the counter-ions within 1.27 times the mean of its three shortest bonds.", "in_a_domain": {"Zn": {"ions_by_number_of_neighbours": {"4": 2}, "shortest_mean_longest_bond_Å": [1.971, 1.974, 1.98], "least_and_most_Bader_charge": [1.29, 1.29]}, "O": {"least_and_most_Bader_charge": [-1.29, -1.29]}}, "within_2.9_Å_of_the_wall": {"Zn": {"ions_by_number_of_neighbours": {"4": 14}, "shortest_mean_longest_bond_Å": [1.939, 1.974, 2.037], "least_and_most_Bader_charge": [1.29, 1.29]}, "O": {"least_and_most_Bader_charge": [-1.3, -1.29]}}, "the_same_at_the_top_of_the_step": {"Zn": {"ions_by_number_of_neighbours": {"4": 15}, "shortest_mean_longest_bond_Å": [1.925, 1.979, 2.419], "least_and_most_Bader_charge": [1.28, 1.3]}, "O": {"least_and_most_Bader_charge": [-1.3, -1.29]}}}, "step": {"wall's_area_in_the_cell_Å2": 60.4, "images'_energies_meV": [0, 67, 163, 210, 197, 210, 133, 41, 0], "share_of_the_step's_dipole_by_formal_charges": [0.0, 0.12, 0.23, 0.36, 0.52, 0.64, 0.81, 0.91, 1.0], "furthest_move": "Zn, by 0.58 Å", "order": "The cell's 2 moving rows go one after another.", "field_that_would_tilt_every_image_below_the_start_to_first_order_MV_per_cm": 15.0}}, "in_r²SCAN": {"lattice_Å": {"a": 3.268, "c": 5.156}, "tensile_stress_GPa": {"a": 2.2, "c": 0.0}, "change_of_polarisation_as_the_wall_passes_by_Berry_phases_µC_per_cm2": 160.7}, "in_PBEsol": {"lattice_Å": {"a": 3.262, "c": 5.159}, "tensile_stress_GPa": {"a": 2.1, "c": 0.0}, "change_of_polarisation_as_the_wall_passes_by_Berry_phases_µC_per_cm2": 162.2}, "band_edges": {"about": "On the k-mesh, with the potentials lined up in the middles of the domains.", "r²SCAN+rVV10": {"gap_of_a_single_domain_eV": 1.222, "gap_of_the_cell_with_walls_eV": 1.216, "shifts_of_its_valence_and_conduction_edges_eV": [0.03, 0.02]}, "HSE06": {"gap_of_a_single_domain_eV": 2.523, "gap_of_the_cell_with_walls_eV": 2.524, "shifts_of_its_valence_and_conduction_edges_eV": [0.02, 0.02]}}, "structure_in_r²SCAN+rVV10": {"about": "The atoms within 5.5 Å of the plane where the domains were joined, in Å.", "cell": [[5.139, 0.0, 0.0], [0.0, 11.748, 0.0], [0.0, 6.768, 27.526]], "atoms": ["Zn -0.406 0.357 -5.375", "O 2.753 0.356 -5.379", "Zn 2.162 2.165 -4.868", "O 0.183 2.167 -4.862", "Zn -0.406 8.940 -4.592", "O 2.753 8.937 -4.596", "Zn 2.160 -1.004 -4.083", "O 0.183 -1.001 -4.075", "Zn -0.407 5.781 -3.818", "O 2.753 5.775 -3.818", "Zn 2.161 7.580 -3.295", "O 0.183 7.584 -3.288", "Zn -0.402 2.616 -3.030", "O 2.756 2.618 -3.041", "Zn 2.166 4.420 -2.508", "O 0.186 4.423 -2.513", "Zn -0.397 -0.547 -2.239", "O 2.758 -0.552 -2.255", "Zn 2.199 1.254 -1.760", "O 0.165 1.258 -1.743", "Zn -0.398 8.043 -1.454", "O 2.758 8.035 -1.468", "Zn 2.201 9.838 -0.966", "O 0.167 9.844 -0.950", "Zn -0.365 4.903 -0.699", "O 2.737 4.884 -0.695", "Zn 2.205 6.675 -0.173", "O 0.168 6.688 -0.160", "Zn 0.207 1.716 0.175", "O 2.244 1.702 0.161", "Zn 2.778 3.488 0.699", "O -0.325 3.507 0.695", "Zn 0.212 10.300 0.968", "O 2.246 10.294 0.952", "Zn 2.810 0.348 1.455", "O -0.346 0.356 1.469", "Zn 0.213 7.138 1.761", "O 2.247 7.134 1.744", "Zn 2.809 8.938 2.242", "O -0.346 8.943 2.258", "Zn 0.246 3.971 2.508", "O 2.226 3.968 2.513", "Zn 2.814 5.775 3.031", "O -0.344 5.773 3.041", "Zn 0.251 0.810 3.297", "O 2.229 0.806 3.290", "Zn 2.819 2.610 3.817", "O -0.341 2.615 3.818", "Zn 0.252 9.394 4.086", "O 2.229 9.391 4.078", "Zn 2.818 11.199 4.595", "O -0.341 11.201 4.599", "Zn 0.251 6.227 4.867", "O 2.229 6.225 4.861", "Zn 2.818 8.034 5.379", "O -0.341 8.035 5.383"]}, "run_times": ["r²SCAN+rVV10 relaxation of the unit cell in our DFT code, with starts or steps proposed by the learned potential PET-MAD, and its Berry phases, 2 runs (4 atoms): 22 s each on 8 vCPUs (AMD EPYC).", "r²SCAN+rVV10 relaxations and elastic bands of a clean wall in our DFT code, with starts or steps proposed by the learned potential PET-MAD (140 atoms): 3,110 s on 8 vCPUs (AMD EPYC).", "r²SCAN+rVV10 single points in our DFT code, with a search for lower electronic states (140 atoms): 217 s on 8 vCPUs (AMD EPYC).", "LDA relaxation of the unit cell in our DFT code, with starts or steps proposed by the learned potential PET-MAD, and its Berry phases, 2 runs (4 atoms): 22 to 29 s each on 8 vCPUs (AMD EPYC).", "LDA single points in our DFT code, with a search for lower electronic states (140 atoms): 124 s on 8 vCPUs (AMD EPYC).", "HSE06 relaxation of the unit cell in our DFT code, with starts or steps proposed by the learned potential PET-MAD, 2 runs (4 atoms): 25 to 34 s each on 8 vCPUs (AMD EPYC).", "HSE06 single points in our DFT code, with a search for lower electronic states (140 atoms): 66 s on one H200.", "r²SCAN relaxation of the unit cell in our DFT code, with starts or steps proposed by the learned potential PET-MAD, and its Berry phases, 2 runs (4 atoms): 21 to 23 s each on 8 vCPUs (AMD EPYC).", "r²SCAN relaxations and elastic bands of a clean wall in our DFT code, with starts or steps proposed by the learned potential PET-MAD (140 atoms): 2,707 s on 8 vCPUs (AMD EPYC).", "r²SCAN single points in our DFT code, with a search for lower electronic states (140 atoms): 171 s on 8 vCPUs (AMD EPYC).", "PBEsol relaxation of the unit cell in our DFT code, with starts or steps proposed by the learned potential PET-MAD, and its Berry phases, 2 runs (4 atoms): 19 to 26 s each on 8 vCPUs (AMD EPYC).", "PBEsol relaxations and elastic bands of a clean wall in our DFT code, with starts or steps proposed by the learned potential PET-MAD (140 atoms): 2,646 s on 8 vCPUs (AMD EPYC).", "PBEsol single points in our DFT code, with a search for lower electronic states (140 atoms): 143 s on 8 vCPUs (AMD EPYC)."]}